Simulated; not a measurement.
{"formula": "HfPd2Zn", "space_group": "P4/mmm", "property": "relaxed structure and formation energy", "method": {"name": "r²SCAN", "program": "dft", "known_error": "On alloys and other crystals with few anions or none in our tests, it missed measured formation enthalpies by 0.05 eV per atom and volumes by 1.5% on average. Its competing phases and elements may have used any of our builds. Put on one zero, their energies agreed within 0.13 meV per atom in nine of ten, but about one magnetic run in fifty ended in another state."}, "notes": ["A learned potential took the relaxation's first steps, and DFT finished it. No distortion of lower symmetry was looked for, except any that an order of spins or orbitals brings, so the crystal may be unstable against one.", "The values with spin–orbit coupling rest on a further run, with no atom moved. All the others leave it out.", "The hull is built from a list of measured and predicted phases of these elements, in the same method. Most of those were relaxed by a learned potential and then loosely by DFT, which in a few left the potential's cell as it was.", "In our tests the cohesive energies of 22 transition metals missed by 0.4 eV per atom on average, and a compound carries its elements' errors in proportion.", "The states at the Fermi level are averaged over about 0.1 eV.", "The formation energy is relative to hcp Hf, fcc Pd (ferromagnetic in r²SCAN, unlike the real metal; the moments lower that metal by about 10 meV per Pd atom) and hcp Zn."], "structure": {"cell": {"a": 3.291, "c": 5.981}, "sites": [["Hf", "1a", 0, 0, 0], ["Pd", "2h", 0.5, 0.5, 0.2613], ["Zn", "1b", 0, 0, 0.5]], "relaxed_in": "r²SCAN", "before_relaxation": {"source": "a calculated one from the Alexandria database", "space_group": "P4/mmm", "cell": {"a": 3.305, "c": 6.067}, "sites": [["Hf", "1a", 0, 0, 0], ["Pd", "2h", 0.5, 0.5, 0.2601], ["Zn", "1b", 0, 0, 0.5]]}}, "values": {"formation_energy_eV_per_atom": -0.631, "energy_above_hull_meV_per_atom": 68, "cohesive_energy_eV_per_atom": 4.64, "band_gap_eV": 0.0, "states_at_fermi_level_per_eV_per_atom": 0.55, "unenhanced_sommerfeld_coefficient_mJ_per_K2_per_mol_of_atoms": 1.3, "density_g_per_cm3": 11.7, "volume_Å3_per_atom": 16.2, "magnetic_order": "none", "formation_energy_with_spin_orbit_eV_per_atom": -0.632, "band_gap_with_spin_orbit_eV": 0.0, "states_at_fermi_level_with_spin_orbit_per_eV_per_atom": 0.55, "dimensions_of_bonding": 3, "is_polar": false, "nearest_neighbours_Å": {"Pd–Zn": 2.73, "Hf–Pd": 2.8}, "neighbours": {"Hf": "8 Pd at 2.80 Å, 2 Zn at 2.99 Å and 4 Hf at 3.29 Å", "Pd": "4 Zn at 2.73 Å, 4 Hf at 2.80 Å and 2 Pd at 2.86 and 3.13 Å", "Zn": "8 Pd at 2.73 Å and 2 Hf at 2.99 Å"}, "shortest_distances_of_other_pairs_Å": {"Zn–Zn": 3.29}, "lowest_mixture_of_other_formulas": [{"formula": "Hf2Pd3Zn", "space_group": "P4mm", "share_of_atoms": 0.75, "formation_energy_eV_per_atom": -0.731, "structure_is_from": "OQMD"}, {"formula": "PdZn", "space_group": "P4/mmm", "share_of_atoms": 0.25, "formation_energy_eV_per_atom": -0.596, "structure_is_from": "the Materials Project"}], "energy_above_that_mixture_meV_per_atom": 66}, "notes_on_the_results": {"notes": ["The crystal lies 68 meV per atom above another structure of this formula, one from OQMD in space group Pmmn. That structure has a formation energy of −0.699 eV per atom and 15.8 Å³ per atom, and is listed with 8 atoms in its primitive cell. On its own mesh of k-points, that structure's gap is zero in r²SCAN.", "No lower state came from starting with parallel or opposed spins."]}, "run_times": {"relaxation_and_ground_state": ["The learned potential PET-MAD, first guess at the structure, which DFT may not use (4 atoms): 13 s on 4 vCPUs (AMD EPYC).", "r²SCAN single point, 10 runs: from 6 s (4 atoms, 486 k-points, spin-polarised, light settings) to 22 s (8 atoms, 256 k-points, spin-polarised, light settings) on 4 vCPUs (Intel Xeon), summing to 2.3 min.", "r²SCAN relaxation (4 atoms, 576 k-points, 6 steps): 20 s on 4 vCPUs (Intel Xeon).", "r²SCAN relaxation (4 atoms, 3,136 k-points, 7 steps): 14 s on 16 vCPUs (Intel Xeon).", "r²SCAN single point with band energies (4 atoms, 648 k-points, bands at 306 k-points): 9 s on 4 vCPUs (Intel Xeon).", "r²SCAN single point with density of states (4 atoms, 2,250 k-points): 35 s on 4 vCPUs (Intel Xeon).", "r²SCAN+SOC single point with density of states (4 atoms, 2,250 k-points): 22 s on 16 vCPUs (Intel Xeon).", "Together these used 24 vCPU-minutes."]}}